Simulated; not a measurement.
{"material": "amorphous Sb₁₉Ge₇Te₄₄S₃₀", "family": "selector and phase-change alloys", "design": {"base": "Te", "second": "Ge", "second_percent": 7, "third": "S", "third_percent": 30, "fourth": "Sb", "fourth_percent": 19}, "nominal_atomic_percent": {"Ge": 7.0, "S": 30.0, "Sb": 19.0, "Te": 44.0}, "method": "One cell of this glass, which learned potentials quenched from the melt and DFT then relaxed. One cell's values scatter about the glass's. The melts were cooled under a load, which was chosen to bring six trial glasses near their measured densities. So fast a quench leaves more disorder than a real glass has, and the composition may really crystallise or unmix. The cells were relaxed in r²SCAN+rVV10 at one k-point, without spin, first by VASP and then more tightly by our DFT code, which moved this cell's atoms by up to 0.05 Å. The density, the neighbours, the spectrum and HSE06's levels are our DFT code's, of the cells as it left them. The moduli, the formation energy and any dielectric constant are VASP's, of the cells as VASP had left them. A cell counts as relaxed if no force is over 0.15 eV/Å. A learned potential proposes how the ions follow a strain or a field, and directions in which it slides are pinned. That can leave one cell's modulus a fifth too high. The moduli are Voigt's averages, an upper bound. Neighbours are counted within 0.4 Å of the sum of their covalent radii but not across four-membered rings, and their means are over the atoms. The mean bond length averages each kind of bond's median. The formation energy is from the elements' crystals and molecules, whose runs had their own cutoff and k-meshes, with no correction. The electrons' responses are plain r²SCAN's. The spectrum is our DFT code's, of independent electrons on a 2×2×2 mesh, with the empty bands raised by HSE06's shift. Tauc's line is fitted where α is 100,000 to 400,000 per cm. The index is at 1550 nm, from that spectrum alone. The index leaves out the defects' absorption, below the Tauc gap or under 0.25 eV in r²SCAN. From that cut up to the foot of the range of Tauc's fit, or to 0.2 eV above the cut if that is higher, ε₂ is capped by a curve of Tauc's form, (1 − cut/E)², which is scaled to meet the spectrum there, so that ε₂ falls to zero with no step. That shape is a choice. The cut, and the share of ε₂ that the cap keeps, are the whole glass's. A nearly gapless cell's index can be a fifth from the others'. In plain r²SCAN this cell's gap is 0.27 eV at Γ, but 0.20 eV on the spectrum's mesh, so a gap at Γ overstates its band gap.", "check_against_measurements": {"summary": "Against measurements on chalcogenide films and glasses, this method's mean error, and its root-mean-square error in a change, were: density 3% low and 4% (32 cases, and 1 with no value); Young's modulus 14% low and 20% (32 cases); index 7% high and 11% (18 cases); dielectric constant κ 4% high and 24% (8 cases, and 2 with no value); Tauc gap 22% low and 29% (27 cases). Over amorphous materials of all sorts, they were 1% high and 2% for 50 bond lengths, and 1% high and 13% for 53 coordination numbers. Between like materials the Tauc gap did no better than predicting no change. There were too few cases to judge dielectric constant κ. No formation energy or thermal conductivity was compared. The check didn't have the cap on the spectrum, or our DFT code's relaxation, spectra and levels, so the errors with those are untested.", "properties": {"density": {"bar": "met", "least_change_taken_as_resolved": "10%"}, "Young's modulus": {"bar": "missed, with an error in a change of 20%, against a bar of 13% and 44% for predicting no change", "least_change_taken_as_resolved": "22%"}, "refractive index": {"bar": "missed, with an error in a change of 11%, against a bar of 3.5% and 22% for predicting no change", "least_change_taken_as_resolved": "13%"}, "mean bond length": {"bar": "missed, with an error in a change of 2.7% among films, against a bar of 2% and 22% for predicting no change", "least_change_taken_as_resolved": "4%"}, "mean coordination number": {"bar": "missed, with an error in a change of 13% (15% among films), against a bar of 10% and 69% for predicting no change", "least_change_taken_as_resolved": "17%"}}, "failed": {"Tauc gap, between like materials": "an error in a change of 29%, against a bar of 9% and 24% for predicting no change"}}, "atoms_in_the_cell": {"Ge": 7, "S": 31, "Sb": 20, "Te": 45}, "density_g_per_cm3": 4.785, "youngs_modulus_gpa": null, "mean_coordination": 2.408, "mean_bond_length_angstrom": 2.602, "formation_energy_ev_per_atom": -0.067, "refractive_index": 3.446, "tauc_gap_ev": 0.911, "bulk_modulus_gpa": null, "shear_modulus_gpa": null, "hse06_gap_between_levels_at_gamma_ev": 0.419, "failures": ["It gave no response to a field. As VASP had left it, its ε∞ was very uneven or far too large, as a level in the gap can make it, and is left out."], "structure_from_the_learned_potential": {"cubic_cell_side_angstrom": 14.74, "positions_angstrom": {"Ge": [[9.405, 13.537, 1.435], [4.454, 8.406, 12.973], [4.69, 0.722, 10.316], [3.147, 14.685, 4.249], [2.687, 3.559, 9.969], [10.538, 6.056, 0.588], [14.247, 1.316, 14.718]], "S": [[2.664, 1.528, 10.856], [5.467, 7.937, 11.082], [3.125, 13.828, 2.221], [0.995, 2.851, 14.279], [7.27, 11.923, 9.312], [11.633, 13.331, 1.607], [1.255, 0.843, 5.008], [3.498, 13.248, 5.919], [2.848, 3.318, 2.7], [9.057, 0.472, 0.053], [10.98, 6.93, 4.023], [14.159, 14.364, 13.36], [10.703, 10.462, 3.386], [10.535, 5.117, 13.288], [12.117, 2.073, 14.656], [12.371, 4.612, 10.467], [4.512, 4.604, 10.757], [3.921, 7.912, 4.417], [8.783, 11.432, 6.175], [8.606, 13.976, 3.486], [5.258, 10.196, 7.088], [4.447, 6.748, 7.69], [3.669, 10.471, 12.796], [1.499, 6.133, 1.229], [11.901, 5.753, 7.494], [2.786, 6.938, 13.001], [12.705, 5.686, 1.115], [5.557, 8.562, 0.149], [14.395, 0.737, 2.179], [10.193, 8.213, 0.518], [0.997, 4.677, 10.772]], "Sb": [[12.106, 8.797, 2.191], [2.792, 5.922, 6.145], [6.101, 7.255, 5.644], [3.939, 10.316, 4.956], [3.78, 5.503, 2.034], [4.722, 10.918, 0.268], [11.369, 14.666, 13.559], [14.014, 4.732, 8.496], [13.214, 2.389, 11.076], [0.95, 12.497, 1.619], [11.963, 0.877, 2.627], [9.628, 10.735, 8.43], [13.102, 7.086, 5.824], [13.003, 5.182, 13.321], [0.641, 3.925, 1.833], [3.297, 6.791, 10.542], [6.606, 12.296, 6.956], [1.906, 14.678, 7.229], [8.637, 14.15, 10.244], [9.655, 8.816, 4.884]], "Te": [[0.784, 9.625, 10.005], [5.157, 4.839, 14.347], [0.225, 8.976, 14.228], [11.005, 2.262, 6.033], [13.159, 10.899, 0.374], [8.913, 4.904, 2.262], [7.458, 8.064, 3.047], [0.098, 12.542, 7.654], [0.44, 11.488, 11.985], [8.114, 8.225, 8.65], [2.548, 3.285, 7.411], [10.916, 13.51, 8.649], [6.247, 13.788, 2.812], [14.454, 4.471, 5.069], [8.621, 5.628, 6.831], [0.085, 13.73, 10.169], [14.716, 9.358, 4.048], [12.213, 12.399, 10.889], [12.147, 9.772, 7.047], [8.666, 11.176, 0.661], [7.937, 11.762, 12.821], [12.058, 14.514, 5.254], [10.445, 1.628, 11.434], [6.292, 10.617, 3.332], [9.447, 7.313, 10.885], [3.437, 13.956, 13.396], [7.192, 3.36, 0.705], [8.009, 3.311, 5.289], [2.411, 10.059, 1.74], [5.979, 0.091, 14.148], [6.668, 5.018, 8.837], [5.328, 1.49, 7.894], [14.543, 12.081, 4.214], [4.382, 12.959, 10.988], [8.095, 0.874, 7.92], [12.039, 3.783, 3.971], [8.537, 4.627, 10.76], [6.545, 1.685, 11.897], [5.551, 4.645, 4.632], [0.808, 7.373, 7.554], [13.708, 1.744, 8.423], [12.939, 8.609, 9.652], [10.153, 10.489, 11.681], [12.898, 7.933, 12.629], [5.321, 1.384, 3.974]]}}, "structure_relaxed_by_dft": {"cubic_cell_side_angstrom": 14.977, "positions_angstrom": {"Ge": [[9.497, 13.711, 1.528], [4.627, 8.721, 13.174], [4.562, 0.984, 10.369], [3.249, 14.973, 4.151], [2.625, 3.861, 10.186], [10.74, 6.022, 0.78], [14.419, 0.978, 0.077]], "S": [[2.586, 1.805, 11.029], [5.617, 8.176, 11.272], [3.103, 13.962, 2.171], [1.084, 2.422, 14.741], [7.321, 12.018, 9.319], [11.703, 13.392, 1.65], [1.412, 0.884, 5.058], [3.786, 13.613, 5.855], [2.794, 3.621, 3.004], [9.177, 0.482, 0.199], [11.219, 6.908, 4.402], [14.254, 14.378, 13.594], [11.02, 10.53, 3.509], [10.728, 5.092, 13.726], [12.377, 1.944, 14.967], [12.507, 4.704, 10.932], [4.496, 4.831, 10.905], [4.403, 8.007, 4.434], [9.126, 11.626, 6.258], [8.664, 14.163, 3.557], [5.536, 10.133, 7.13], [4.519, 6.92, 7.772], [3.906, 10.81, 13.082], [1.343, 5.813, 0.816], [11.831, 5.973, 7.988], [2.923, 7.282, 13.203], [12.882, 5.702, 1.317], [5.783, 8.794, 0.106], [14.578, 0.377, 2.271], [10.431, 8.229, 0.653], [0.954, 4.964, 11.066]], "Sb": [[12.287, 8.915, 2.142], [2.975, 6.204, 6.082], [6.32, 7.388, 5.948], [4.072, 10.371, 5.122], [3.597, 5.671, 1.858], [4.861, 11.086, 0.396], [11.327, 14.929, 13.84], [14.15, 4.875, 9.021], [13.127, 2.351, 11.398], [1.108, 12.461, 1.732], [12.169, 0.592, 2.795], [9.904, 11.016, 8.55], [13.007, 7.022, 6.158], [13.221, 5.18, 13.795], [0.609, 3.716, 1.841], [3.436, 7.058, 10.765], [6.845, 12.3, 6.886], [2.194, 14.962, 7.244], [8.318, 14.243, 10.153], [9.958, 8.957, 5.078]], "Te": [[0.852, 9.886, 10.128], [5.27, 4.9, 14.634], [0.104, 9.065, 14.39], [10.896, 1.874, 6.031], [13.299, 10.953, 0.408], [9.017, 4.887, 2.385], [7.721, 8.311, 3.305], [0.338, 12.862, 7.811], [0.381, 11.696, 12.112], [8.588, 8.286, 8.545], [2.388, 3.609, 7.62], [10.888, 13.893, 8.89], [6.352, 14.028, 2.768], [14.361, 4.549, 5.37], [9.07, 4.989, 6.823], [0.097, 14.011, 10.316], [0.063, 9.369, 4.402], [12.426, 12.682, 10.942], [12.42, 10.178, 7.249], [8.642, 11.416, 0.649], [8.267, 12.14, 13.01], [12.302, 14.5, 5.398], [10.389, 1.647, 11.7], [6.482, 10.848, 3.488], [9.868, 7.721, 10.831], [3.503, 14.305, 13.427], [7.354, 3.44, 0.708], [7.565, 3.173, 5.339], [2.587, 10.046, 1.815], [6.081, 0.059, 14.056], [7.229, 4.836, 8.982], [5.137, 1.866, 7.958], [0.013, 12.107, 4.351], [4.268, 13.42, 10.927], [7.774, 0.656, 7.793], [12.072, 3.559, 4.212], [8.757, 5.07, 11.161], [6.499, 1.85, 11.946], [5.533, 4.954, 4.587], [1.456, 8.763, 6.727], [13.78, 2.075, 8.69], [13.335, 8.812, 9.542], [10.389, 10.741, 11.901], [13.29, 7.799, 12.717], [5.171, 1.536, 3.206]]}}, "structure_as_vasp_had_left_it": {"cubic_cell_side_angstrom": 14.974, "positions_angstrom": {"Ge": [[9.484, 13.717, 1.503], [4.644, 8.715, 13.184], [4.567, 0.965, 10.368], [3.238, 0.002, 4.141], [2.639, 3.854, 10.181], [10.73, 6.013, 0.778], [14.427, 0.979, 0.082]], "S": [[2.591, 1.797, 11.033], [5.641, 8.156, 11.288], [3.092, 13.96, 2.158], [1.109, 2.416, 14.76], [7.331, 12.021, 9.343], [11.697, 13.401, 1.623], [1.396, 0.877, 5.06], [3.784, 13.607, 5.841], [2.787, 3.644, 3.038], [9.176, 0.481, 0.154], [11.199, 6.919, 4.395], [14.264, 14.371, 13.593], [11.015, 10.545, 3.501], [10.732, 5.09, 13.714], [12.38, 1.942, 14.951], [12.516, 4.706, 10.925], [4.514, 4.822, 10.908], [4.397, 8.008, 4.448], [9.103, 11.63, 6.266], [8.654, 14.183, 3.535], [5.509, 10.134, 7.144], [4.512, 6.907, 7.784], [3.919, 10.807, 13.08], [1.332, 5.815, 0.829], [11.83, 5.977, 7.985], [2.935, 7.274, 13.217], [12.88, 5.711, 1.315], [5.794, 8.8, 0.126], [14.566, 0.374, 2.28], [10.41, 8.225, 0.66], [0.975, 4.981, 11.048]], "Sb": [[12.274, 8.907, 2.147], [2.989, 6.18, 6.073], [6.316, 7.417, 5.976], [4.041, 10.376, 5.135], [3.595, 5.685, 1.866], [4.864, 11.093, 0.404], [11.348, 14.908, 13.819], [14.141, 4.903, 8.997], [13.147, 2.35, 11.373], [1.092, 12.462, 1.723], [12.15, 0.607, 2.78], [9.884, 11.01, 8.563], [12.999, 7.042, 6.147], [13.228, 5.181, 13.792], [0.603, 3.715, 1.859], [3.445, 7.05, 10.775], [6.826, 12.312, 6.914], [2.193, 14.953, 7.245], [8.352, 14.261, 10.168], [9.95, 8.98, 5.084]], "Te": [[0.872, 9.886, 10.126], [5.26, 4.894, 14.632], [0.11, 9.069, 14.388], [10.881, 1.869, 6.033], [13.289, 10.953, 0.406], [9.016, 4.856, 2.38], [7.707, 8.331, 3.319], [0.326, 12.858, 7.809], [0.396, 11.687, 12.12], [8.59, 8.271, 8.544], [2.427, 3.578, 7.61], [10.911, 13.873, 8.874], [6.338, 14.037, 2.757], [14.365, 4.559, 5.368], [9.082, 4.979, 6.818], [0.099, 14.01, 10.319], [0.042, 9.372, 4.386], [12.436, 12.676, 10.945], [12.414, 10.178, 7.247], [8.63, 11.409, 0.648], [8.245, 12.113, 12.998], [12.272, 14.482, 5.379], [10.401, 1.643, 11.681], [6.459, 10.87, 3.496], [9.866, 7.717, 10.843], [3.501, 14.293, 13.433], [7.349, 3.417, 0.692], [7.557, 3.167, 5.337], [2.578, 10.042, 1.813], [6.085, 0.041, 14.063], [7.228, 4.826, 8.979], [5.156, 1.856, 7.956], [14.973, 12.115, 4.353], [4.272, 13.397, 10.935], [7.802, 0.638, 7.78], [12.067, 3.563, 4.219], [8.749, 5.062, 11.166], [6.51, 1.83, 11.946], [5.547, 4.979, 4.582], [1.422, 8.742, 6.715], [13.791, 2.093, 8.657], [13.341, 8.81, 9.543], [10.387, 10.727, 11.898], [13.278, 7.808, 12.713], [5.148, 1.557, 3.187]]}}, "notes_on_the_results": {"why_null": "Values of youngs_modulus_gpa, bulk_modulus_gpa and shear_modulus_gpa that aren't known to be sound are left out."}, "run_times": ["melt and quench on a learned NEP in LAMMPS, and an anneal on PET-MAD-S 1.6, 6 runs (97 to 103 atoms): 1,290 to 1,714 s each on 4 vCPUs (AMD EPYC).", "r²SCAN+rVV10 relaxation in our DFT code, 6 runs (97 to 103 atoms): 76 to 118 s each on 8 vCPUs (AMD EPYC).", "r²SCAN optical spectrum and HSE06 levels in our DFT code, 6 runs (97 to 103 atoms): 135 to 201 s each on 16 vCPUs (AMD EPYC, Intel Xeon)."]}